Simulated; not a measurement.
{"formula": "KF", "space_group": "Fm-3m", "property": "the optical frequencies, with the atoms that move in each", "method": {"name": "lattice dynamics at Γ, starting from the crystal as relaxed in revPBE+D3", "program": "our DFT code", "run_in": "revPBE+D3", "as_run": ["Our DFT code calculated the vibrations at Γ by perturbation theory in revPBE+D3, for the relaxed crystal."], "in_general": "The harmonic frequencies at the zone centre of the primitive cell are calculated in the ground state's own method and magnetic order, for a metal or an insulator. They leave out the longitudinal shift, anharmonicity and the rest of the zone, so they can't show that a crystal is stable. Against 15 or more crystals' measurements, r²SCAN's and HSE06's highest frequency was typically 2 or 3% off, more if soft. Our DFT code gives the force constants, or VASP the forces on displaced atoms, from which our own scripts take them. The scripts impose the crystal's symmetry and the acoustic sum rule, and find the modes."}, "notes": ["Our DFT code calculated the vibrations at Γ by perturbation theory in revPBE+D3, for the relaxed crystal."], "values": {"lowest_optical_vibration_at_Γ_in_cm⁻¹": 174, "highest_vibration_at_Γ_without_the_longitudinal_shift_in_cm⁻¹": 174}, "structure": {"cell": {"a": 5.41}, "sites": [["K", "4a", 0, 0, 0], ["F", "4b", 0.5, 0.5, 0.5]], "relaxed_in": "revPBE+D3", "starting_structure": "a measured one from the Crystallography Open Database"}, "notes_on_the_results": {"notes": ["Optical vibrations at Γ in cm⁻¹: 174 (×3). Its kinetic energy is 67% F and 33% K. In a polar crystal these are the transverse frequencies.", "Each element's frequency in cm⁻¹, if one of its atoms moved in every primitive cell, all in step, with the other atoms held, as a root mean square over sites and directions: K 99 and F 142. That leaves out the forces between an atom and its own copies, the nearest 3.8 Å away, so an atom that moved alone could be far faster. The root mean square of all the frequencies at Γ, with the three acoustic ones as zero, is 123 cm⁻¹."]}, "run_times": {"this_calculation": ["Our DFT code, revPBE+D3 DFPT Γ-point phonons with their ground state (2 atoms, 6×6×6 k-mesh): 2 s on 4 vCPUs (Intel Xeon)."]}}